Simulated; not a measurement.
{"material": "amorphous Ta₂O₅", "defect": "Os in place of Ta", "method": "These results are calculated by density functional theory, in the hybrid HSE06 unless a key names another functional. The film is modelled by 6 periodic cells, with no surface, which were chosen from 8 for a low energy and a wide gap. First the learned potential PET-MAD-S 1.6 quenched them from the melt at about 70 K/ps, with springs to keep hot anions from pairing. r²SCAN then aged each by keeping whichever of over 100 local disturbances lowered it, and r²SCAN+rVV10 relaxed it to zero stress. Plain r²SCAN then relaxed its atoms once more. Each site is a random Ta atom of a cell. The film only relaxes about the defect, and isn't melted or annealed with it, so an impurity that was there during growth may be bonded otherwise. Our plane-wave PAW DFT code relaxed each charge at fixed volume and spin, first in r²SCAN (500 eV) from distorted starts and from the neighbouring charges' structures, and then in HSE06 (450 eV) from the best of those, at Γ. Spin–orbit coupling and zero-point motion are left out. Charged cells have Kumagai and Oba's correction, and vertical levels that of Gake et al., both in our own code, with the film's dielectric constants from perturbation theory in r²SCAN, at Γ in one to three of its cells.", "known_error": "In our tests, mostly on vacancies, H and main-group guests in oxides and nitrides, a site's thermodynamic level in HSE06 moved by 0.05 eV in VASP at the same structures (root mean square), by 0.2 in a cell four times as large, and by 0.2 with 60% more starts, which moved a mean of six sites by 0.1. Most hardly moved, and a few by 1 eV or more. Those starts moved HSE06's vertical levels by 0.4 eV, and formation energies in both HSE06 and r²SCAN by 0.2, apart from two sites in Si₃N₄. Where we compared them, HSE06's gaps of such cells lay from about 1.5 eV under measured ones (SiO₂ and AlN) to about 1 over (Nb₂O₅), so whether a level near an edge is in a real film's gap isn't settled.", "check_against_measurements": "In HSE06, eleven vertical levels in amorphous oxides were 0.9 eV from measured absorption, photoemission and detrapping energies (root mean square), which misses our bar of 0.6, though an absorption also has the attraction that these leave out. The error in a change was 1.2 eV, against 2.1 for predicting none. HSE06's thermodynamic levels in two silicate glasses failed against redox potentials in melts: under 80% of pairs were in order, and changes were worse than predicting none. A melt compensates each charge and these cells don't, and the errors follow the defect's charge, by about 1 eV for each unit.", "definitions": "A level is the Fermi level at which two relaxed charges are equal in energy, whatever barrier lies between them. A vertical level keeps the atoms of its first charge, and has no attraction between electron and hole. Each method's edges are its own highest filled and lowest empty levels of the same cell with nothing added. They can be tail states, and they and the film's own traps can lie on the miscoordinated atoms that a fast quench leaves. U is the level at which a charge gains an electron less that at which it loses one. It is given only at sites where every carrier is on or beside the defect, and the spin on the Os changes in both steps with no bond between anions made or broken, so its mean needn't be the difference of the mean levels. A carrier counts as spread if under about half of it lies in a sphere of 15 atoms' volume. So small a cell can't hold a shallow, hydrogen-like state. A state with no unpaired electron is spin-restricted. Each method has its own state of each charge, which is the lowest that it found, except that one with a spread carrier has to be 0.7 eV lower to count, and one with a carrier trapped elsewhere 0.5 eV. Charges that weren't tried can be lower, as the film itself can trap further carriers. A bond is any contact within 0.45 Å of the covalent radii's sum that no third atom bridges at over 80°. Formation energies have the Fermi level at the method's own valence edge, and exchange atoms with hcp Os and bcc Ta. They leave out what the glass itself gained, where undoing the defect shows a gain. If the Os held all the change, its formal valence would be the charge plus 5. An atom's spin or share is that in its Voronoi cell.", "charges_tried": ["+1", "0", "−1", "−2", "−3"], "site": "6 of 6", "place_angstrom": [1.61, 10.39, 4.97], "bonds_of_the_Ta_that_was_there_in_r2scan": "O at 1.87, O at 1.91, O at 1.92, O at 1.94, O at 2.00, O at 2.29 Å", "the_host_cells_atoms_by_number_of_bonds_in_r2scan": {"O": {"2": 54, "3": 21}, "Ta": {"4": 1, "5": 9, "6": 18, "7": 2}}, "structure_before_relaxing_made_from_the_r2scan_host": {"lattice_angstrom": [[11.771, -0.259, -0.158], [-0.258, 11.714, 0.072], [-0.147, 0.063, 10.835]], "positions_angstrom": {"O1": [6.88, 5.65, 2.78], "O2": [3.8, 0.93, 8.19], "O3": [10.75, 1.14, 3.87], "O4": [6.19, 8.53, 7.12], "O5": [8.62, 11.17, 3.33], "O6": [0.07, 5.25, 7.31], "O7": [11.25, 5.93, 4.68], "O8": [5.7, 2.17, 9.89], "O9": [7.59, 6.25, 7.73], "O10": [4.79, 5.9, 7.98], "O11": [0.36, 3.97, 9.86], "O12": [8.88, 4.71, 0.42], "O13": [8.34, 9.63, 6.53], "O14": [4.68, 4.22, 3.54], "O15": [10.03, 8.7, 3.91], "O16": [6.92, 3.32, 1.42], "O17": [3.72, 3.0, 0.75], "O18": [0.02, 7.33, 10.18], "O19": [7.99, 8.76, 2.0], "O20": [2.47, 4.02, 6.28], "O21": [2.38, 10.32, 9.46], "O22": [5.54, 10.63, 3.24], "O23": [1.29, 1.76, 7.26], "O24": [2.24, 11.01, 6.67], "O25": [1.93, 5.25, 3.95], "O26": [4.18, 1.75, 5.39], "O27": [5.2, 10.63, 8.81], "O28": [0.22, 9.36, 5.98], "O29": [8.71, 3.28, 3.51], "O30": [5.91, 9.42, 0.52], "O31": [2.63, 3.12, 8.89], "O32": [11.24, 0.87, 9.79], "O33": [4.19, 6.58, 5.5], "O34": [7.0, 7.18, 4.82], "O35": [10.67, 11.43, 1.7], "O36": [6.95, 1.12, 4.34], "O37": [3.32, 9.97, 1.47], "O38": [2.08, 2.46, 3.25], "O39": [4.24, 0.28, 0.14], "O40": [1.94, 1.11, 10.06], "O41": [7.75, 3.27, 7.35], "O42": [1.88, 0.48, 1.67], "O43": [-0.07, 3.37, 5.35], "O44": [5.27, 11.01, 6.23], "O45": [9.28, 1.61, 5.73], "O46": [8.77, 1.92, 9.84], "O47": [9.37, 9.86, 0.3], "O48": [9.12, 7.62, 10.1], "O49": [10.74, 8.2, 1.55], "O50": [4.25, 6.86, 3.08], "O51": [7.81, 0.35, 7.66], "O52": [9.7, 5.87, 2.59], "O53": [6.9, 6.97, 10.6], "O54": [10.74, 9.3, 8.57], "O55": [1.86, 6.74, 6.01], "O56": [1.03, 7.52, 3.08], "O57": [8.87, 1.57, 1.63], "O58": [0.51, 10.06, 0.28], "O59": [6.21, 4.84, 5.71], "O60": [0.43, 10.75, 3.52], "O61": [9.99, 5.4, 8.98], "O62": [2.64, 8.86, 4.65], "O63": [4.86, 3.24, 7.58], "O64": [4.79, 1.31, 2.74], "O65": [1.16, 0.84, 4.98], "O66": [9.68, 7.58, 6.49], "O67": [11.65, 2.16, 1.5], "O68": [6.76, 0.35, 0.83], "O69": [10.55, 11.29, 6.5], "O70": [6.91, 4.48, 9.39], "O71": [3.49, 8.67, 7.61], "O72": [2.02, 6.32, 8.67], "O73": [3.15, 11.3, 4.21], "O74": [10.78, 2.15, 7.67], "O75": [7.52, 9.66, 9.23], "Ta76": [7.51, 8.73, 10.9], "Ta77": [8.28, 4.61, 2.24], "Ta78": [7.33, 2.0, 0.21], "Ta79": [5.55, 5.86, 4.2], "Ta80": [9.51, 9.79, 2.37], "Ta81": [8.82, 1.89, 7.7], "Ta82": [6.67, 10.31, 7.66], "Ta83": [0.74, 2.27, 9.05], "Ta84": [7.74, 7.66, 6.42], "Ta85": [3.79, 2.84, 2.63], "Ta86": [8.26, 5.8, 9.72], "Ta87": [5.14, 0.19, 4.53], "Ta88": [2.67, 7.04, 4.08], "Ta89": [10.46, 1.18, 0.57], "Ta90": [0.7, 1.01, 3.05], "Ta91": [11.39, 1.3, 5.82], "Ta92": [3.27, 2.45, 6.86], "Ta93": [0.82, 4.99, 5.5], "Ta94": [3.26, 6.86, 7.36], "Ta95": [0.15, 5.69, 9.08], "Ta96": [8.71, 1.35, 3.82], "Ta97": [3.45, 10.6, 8.03], "Ta98": [10.39, 9.36, 6.75], "Ta99": [3.81, 2.0, 9.96], "Ta100": [5.1, 10.8, 1.44], "Ta101": [10.8, 8.6, 10.43], "Ta102": [10.94, 7.14, 3.25], "Ta103": [6.14, 4.61, 7.6], "Ta104": [2.13, 10.98, 0.42], "Os105": [1.61, 10.39, 4.97]}}, "gap_in_hse06_ev": 4.88, "gap_in_r2scan_ev": 3.79, "levels": [{"charges": "+1/0", "above_valence_edge_in_hse06_ev": 2.82, "below_conduction_edge_in_hse06_ev": 2.06, "above_valence_edge_in_r2scan_ev": 2.27}, {"charges": "0/−1", "above_valence_edge_in_hse06_ev": 3.43, "below_conduction_edge_in_hse06_ev": 1.45, "above_valence_edge_in_r2scan_ev": 2.7}, {"charges": "−1/−2", "above_valence_edge_in_hse06_ev": 3.74, "below_conduction_edge_in_hse06_ev": 1.14, "above_valence_edge_in_r2scan_ev": 3.01}, {"charges": "−2/−3", "above_valence_edge_in_hse06_ev": 4.14, "below_conduction_edge_in_hse06_ev": 0.74, "above_valence_edge_in_r2scan_ev": 3.32}], "vertical_levels": [{"from_charge": "+1", "to_charge": "0", "above_valence_edge_in_hse06_ev": 3.97, "below_conduction_edge_in_hse06_ev": 0.91}, {"from_charge": "0", "to_charge": "+1", "above_valence_edge_in_hse06_ev": 1.41, "below_conduction_edge_in_hse06_ev": 3.47}, {"from_charge": "0", "to_charge": "−1", "above_valence_edge_in_hse06_ev": 4.2, "below_conduction_edge_in_hse06_ev": 0.68}, {"from_charge": "−1", "to_charge": "0", "above_valence_edge_in_hse06_ev": 2.43, "below_conduction_edge_in_hse06_ev": 2.45}, {"from_charge": "−1", "to_charge": "−2", "above_valence_edge_in_hse06_ev": 4.54, "below_conduction_edge_in_hse06_ev": 0.34}, {"from_charge": "−2", "to_charge": "−1", "above_valence_edge_in_hse06_ev": 2.96, "below_conduction_edge_in_hse06_ev": 1.92}, {"from_charge": "−2", "to_charge": "−3", "above_valence_edge_in_hse06_ev": 4.87, "below_conduction_edge_in_hse06_ev": 0.01}, {"from_charge": "−3", "to_charge": "−2", "above_valence_edge_in_hse06_ev": 3.46, "below_conduction_edge_in_hse06_ev": 1.42}], "u_by_charge_in_hse06_ev": {"0": 0.61, "−1": 0.32, "−2": 0.4}, "states_in_hse06": [{"charge": "+1", "unpaired_electrons": 0, "carriers": "on or beside the defect", "lowest_of_the_charges_tried_at_fermi_levels": "below 2.82 eV", "formation_energy_in_r2scan_ev": 5.43, "correction_included_in_hse06_ev": 0.04, "bonds_of_the_added_Os": "O at 1.67, O at 1.86, O at 1.87, O at 1.87, O at 2.05, O at 2.12 Å", "other_minima": [{"uncorrected_energy_over_this_in_hse06_ev": 0.26, "unpaired_electrons": 2}], "unpaired_electrons_tried_in_either_method": [0, 2], "starts": {"HSE06": 2, "r²SCAN": 12}, "largest_force_ev_per_angstrom": 0.013, "relaxed_positions_of_atoms_that_moved_over_0.15_angstrom": {"O12": [8.86, 5.0, 0.4], "O16": [7.09, 3.35, 1.31], "O18": [0.23, 7.18, 10.36], "O26": [4.1, 1.68, 5.5], "O32": [11.17, 0.71, 9.74], "O35": [10.82, 11.26, 2.02], "O38": [1.97, 2.68, 3.14], "O40": [1.86, 1.13, 10.23], "O42": [1.85, 0.31, 1.95], "O43": [0.07, 3.29, 5.36], "O46": [8.69, 1.71, 9.77], "O47": [9.2, 10.45, 0.47], "O48": [9.18, 7.84, 10.21], "O51": [7.72, 0.39, 7.51], "O53": [6.88, 7.18, 10.31], "O54": [10.91, 9.14, 8.64], "O57": [8.87, 1.39, 1.55], "O60": [0.7, 10.04, 3.6], "O61": [10.05, 5.63, 8.98], "O62": [2.71, 8.86, 4.8], "O64": [4.67, 1.48, 2.87], "O65": [0.96, 0.58, 4.8], "O67": [11.48, 1.88, 1.27], "O75": [7.57, 9.89, 9.22], "Ta76": [7.49, 8.88, 10.81], "Ta85": [3.76, 3.01, 2.62], "Ta86": [8.27, 5.96, 9.65], "Ta89": [10.25, 0.56, 0.48], "Ta90": [0.62, 1.35, 2.89], "Ta101": [11.0, 8.41, 10.46]}}, {"charge": "0", "unpaired_electrons": 3, "carriers": "on or beside the defect", "lowest_of_the_charges_tried_at_fermi_levels": "above 2.82 eV and below 3.43 eV", "formation_energy_in_r2scan_ev": 7.69, "bonds_of_the_added_Os": "O at 1.86, O at 1.89, O at 1.89, O at 1.90, O at 1.96, O at 2.04 Å", "atoms_with_most_spin": [{"atom": "Os105", "spin": 1.89}, {"atom": "O60", "spin": 0.22, "from_the_added_atom_angstrom": 1.9, "bonds": "Os at 1.90, Ta at 1.99 Å"}, {"atom": "O62", "spin": 0.19, "from_the_added_atom_angstrom": 1.9, "bonds": "Os at 1.86, Ta at 1.88 Å"}, {"atom": "O73", "spin": 0.16, "from_the_added_atom_angstrom": 1.9, "bonds": "Ta at 1.89, Os at 1.89 Å"}], "other_minima": [{"uncorrected_energy_over_this_in_hse06_ev": 0.28, "unpaired_electrons": 1}], "unpaired_electrons_tried_in_either_method": [1, 3], "starts": {"HSE06": 2, "r²SCAN": 15}, "largest_force_ev_per_angstrom": 0.024, "relaxed_positions_of_atoms_that_moved_over_0.15_angstrom": {"O24": [2.4, 10.82, 6.64], "O28": [0.17, 9.6, 5.92], "O44": [5.41, 11.03, 6.14], "O60": [0.53, 10.7, 3.4], "O64": [4.76, 1.47, 2.86], "O65": [1.1, 0.69, 5.01], "O69": [10.48, 11.37, 6.64], "O71": [3.53, 8.63, 7.76]}}, {"charge": "−1", "unpaired_electrons": 2, "carriers": "on or beside the defect", "lowest_of_the_charges_tried_at_fermi_levels": "above 3.43 eV and below 3.74 eV", "formation_energy_in_r2scan_ev": 10.39, "correction_included_in_hse06_ev": 0.07, "bonds_of_the_added_Os": "O at 1.90, O at 1.91, O at 1.93, O at 1.97, O at 2.03, O at 2.04 Å", "atoms_with_most_spin": [{"atom": "Os105", "spin": 1.39}, {"atom": "O62", "spin": 0.11, "from_the_added_atom_angstrom": 1.9, "bonds": "Ta at 1.84, Os at 1.90 Å"}], "other_minima": [{"uncorrected_energy_over_this_in_hse06_ev": 0.36, "unpaired_electrons": 0}], "unpaired_electrons_tried_in_either_method": [0, 2, 4], "starts": {"HSE06": 2, "r²SCAN": 17}, "largest_force_ev_per_angstrom": 0.022, "relaxed_positions_of_atoms_that_moved_over_0.15_angstrom": {"O5": [8.77, 11.12, 3.3], "O15": [10.07, 8.54, 3.84], "O19": [8.17, 8.8, 2.0], "O21": [2.33, 10.42, 9.34], "O24": [2.36, 10.76, 6.5], "O28": [0.07, 9.64, 5.87], "O35": [10.66, 11.55, 1.57], "O36": [6.99, 0.94, 4.36], "O37": [3.37, 9.86, 1.29], "O47": [9.53, 9.81, 0.29], "O49": [10.79, 8.06, 1.47], "O53": [7.05, 6.93, 10.76], "O56": [1.03, 7.36, 2.99], "O60": [0.05, 10.68, 3.37], "O62": [2.42, 8.9, 4.51], "O64": [4.82, 1.46, 2.89], "O65": [1.02, 0.69, 4.97], "O69": [10.44, 11.41, 6.67], "Ta76": [7.66, 8.72, 10.97], "Ta80": [9.78, 9.81, 2.37], "Ta89": [10.46, 1.33, 0.52], "Ta102": [10.95, 7.02, 3.16], "Os105": [1.48, 10.53, 4.82]}}, {"charge": "−2", "unpaired_electrons": 1, "carriers": "on or beside the defect", "lowest_of_the_charges_tried_at_fermi_levels": "above 3.74 eV and below 4.14 eV", "formation_energy_in_r2scan_ev": 13.4, "correction_included_in_hse06_ev": 0.17, "bonds_of_the_added_Os": "O at 1.89, O at 1.93, O at 1.96, O at 2.00, O at 2.04, O at 2.05 Å", "atoms_with_most_spin": [{"atom": "Os105", "spin": 0.73}], "other_minima": [{"uncorrected_energy_over_this_in_hse06_ev": 0.93, "unpaired_electrons": 3, "carriers": "some trapped elsewhere in the film"}], "unpaired_electrons_tried_in_either_method": [1, 3, 5], "starts": {"HSE06": 2, "r²SCAN": 16}, "largest_force_ev_per_angstrom": 0.052, "relaxed_positions_of_atoms_that_moved_over_0.15_angstrom": {"O2": [3.71, 0.91, 8.34], "O5": [8.83, 11.07, 3.43], "O6": [-0.01, 5.44, 7.21], "O8": [5.58, 2.22, 10.0], "O11": [0.51, 3.96, 9.6], "O14": [4.61, 4.33, 3.64], "O15": [10.03, 8.45, 3.84], "O17": [3.57, 3.01, 0.97], "O18": [0.27, 7.24, 10.26], "O19": [8.28, 8.79, 1.93], "O23": [1.18, 1.85, 7.52], "O24": [2.37, 10.71, 6.59], "O26": [4.04, 1.62, 5.62], "O28": [0.06, 9.6, 6.0], "O29": [8.8, 3.18, 3.35], "O30": [5.98, 9.28, 0.6], "O31": [3.02, 3.26, 8.98], "O32": [10.97, 0.24, 9.39], "O34": [6.96, 7.34, 4.75], "O35": [10.83, 11.66, 1.81], "O36": [7.05, 1.01, 4.27], "O37": [3.29, 9.78, 1.38], "O38": [1.93, 2.34, 3.41], "O39": [4.19, 0.22, 0.27], "O40": [1.82, 1.16, 10.2], "O42": [1.93, 0.34, 1.83], "O46": [8.57, 1.63, 9.75], "O47": [9.43, 10.28, 0.42], "O48": [9.22, 7.79, 10.15], "O51": [7.57, 0.39, 7.51], "O52": [9.78, 5.73, 2.47], "O53": [7.0, 7.11, 10.53], "O54": [10.91, 9.19, 8.59], "O56": [1.06, 7.29, 2.89], "O57": [8.84, 1.34, 1.51], "O59": [6.3, 5.01, 5.69], "O60": [0.03, 10.46, 3.49], "O61": [10.05, 5.54, 9.05], "O62": [2.42, 8.84, 4.47], "O63": [4.99, 3.24, 7.4], "O64": [4.72, 1.55, 3.04], "O65": [1.0, 0.61, 5.29], "O67": [11.34, 2.03, 0.14], "O68": [6.64, 0.25, 0.82], "O69": [10.32, 11.41, 6.73], "O71": [3.52, 8.63, 7.75], "O74": [10.6, 2.19, 7.78], "O75": [7.6, 9.88, 9.3], "Ta76": [7.65, 8.85, 10.95], "Ta80": [9.88, 9.85, 2.45], "Ta81": [8.7, 1.83, 7.54], "Ta83": [0.33, 2.03, 9.33], "Ta85": [3.6, 2.95, 2.86], "Ta89": [10.17, 0.6, 0.19], "Ta90": [0.76, 0.66, 3.29], "Ta92": [3.25, 2.49, 7.08], "Ta99": [3.7, 2.05, 10.17], "Ta100": [5.05, 10.63, 1.41], "Ta101": [11.02, 8.46, 10.38], "Ta102": [10.99, 6.99, 3.14], "Os105": [1.5, 10.48, 4.92]}}, {"charge": "−3", "unpaired_electrons": 0, "carriers": "on or beside the defect", "lowest_of_the_charges_tried_at_fermi_levels": "above 4.14 eV", "formation_energy_in_r2scan_ev": 16.73, "correction_included_in_hse06_ev": 0.41, "bonds_of_the_added_Os": "O at 1.92, O at 1.96, O at 1.99, O at 1.99, O at 2.06, O at 2.12 Å", "other_minima": [{"uncorrected_energy_over_this_in_hse06_ev": 0.76, "unpaired_electrons": 2, "carriers": "some trapped elsewhere in the film"}], "unpaired_electrons_tried_in_either_method": [0, 2, 4], "starts": {"HSE06": 2, "r²SCAN": 16}, "largest_force_ev_per_angstrom": 0.025, "relaxed_positions_of_atoms_that_moved_over_0.15_angstrom": {"O2": [3.72, 0.92, 8.35], "O3": [10.87, 1.09, 4.01], "O4": [6.22, 8.5, 7.29], "O5": [8.85, 11.02, 3.4], "O6": [0.01, 5.42, 7.23], "O8": [5.6, 2.21, 10.0], "O11": [0.57, 4.0, 9.65], "O14": [4.61, 4.34, 3.65], "O15": [10.03, 8.4, 3.81], "O17": [3.6, 3.01, 0.98], "O18": [0.26, 7.29, 10.21], "O19": [8.31, 8.77, 1.9], "O23": [1.19, 1.9, 7.57], "O24": [2.37, 10.73, 6.59], "O26": [4.06, 1.63, 5.63], "O27": [5.15, 10.55, 8.94], "O28": [-0.06, 9.72, 5.96], "O29": [8.82, 3.13, 3.33], "O30": [5.99, 9.25, 0.6], "O31": [3.07, 3.28, 8.99], "O32": [11.03, 0.26, 9.42], "O34": [6.95, 7.36, 4.77], "O35": [10.85, 11.72, 1.81], "O36": [7.1, 0.95, 4.28], "O37": [3.3, 9.77, 1.36], "O38": [1.96, 2.32, 3.42], "O39": [4.2, 0.22, 0.28], "O40": [1.83, 1.2, 10.22], "O42": [1.96, 0.34, 1.84], "O46": [8.57, 1.61, 9.76], "O47": [9.51, 10.24, 0.41], "O48": [9.22, 7.79, 10.09], "O49": [10.81, 8.13, 1.43], "O51": [7.56, 0.42, 7.53], "O52": [9.82, 5.66, 2.5], "O53": [7.01, 7.1, 10.53], "O54": [10.92, 9.25, 8.59], "O56": [1.07, 7.23, 2.84], "O57": [8.84, 1.3, 1.53], "O59": [6.3, 5.01, 5.69], "O60": [0.02, 10.37, 3.36], "O61": [10.06, 5.52, 9.06], "O62": [2.34, 8.83, 4.44], "O63": [5.01, 3.24, 7.4], "O64": [4.76, 1.55, 3.06], "O65": [1.08, 0.69, 5.37], "O66": [9.62, 7.73, 6.53], "O67": [11.3, 2.09, 0.13], "O68": [6.66, 0.22, 0.81], "O69": [10.26, 11.5, 6.82], "O71": [3.53, 8.64, 7.76], "O74": [10.61, 2.24, 7.83], "O75": [7.62, 9.92, 9.33], "Ta76": [7.66, 8.84, 10.95], "Ta78": [7.28, 1.84, 0.22], "Ta80": [9.96, 9.83, 2.43], "Ta81": [8.73, 1.83, 7.52], "Ta83": [0.34, 2.07, 9.36], "Ta85": [3.62, 2.93, 2.87], "Ta89": [10.19, 0.6, 0.21], "Ta90": [0.81, 0.59, 3.35], "Ta91": [11.39, 1.36, 5.98], "Ta92": [3.27, 2.49, 7.09], "Ta96": [8.8, 1.21, 3.71], "Ta98": [10.29, 9.54, 6.86], "Ta99": [3.71, 2.06, 10.18], "Ta100": [5.07, 10.61, 1.41], "Ta101": [11.01, 8.49, 10.37], "Ta102": [11.0, 6.96, 3.12], "Os105": [1.45, 10.51, 4.92]}}]}